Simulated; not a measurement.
{"formula": "V9Mn2", "space_group": "C2/m", "property": "electric field gradients and quadrupole couplings", "method": {"name": "r²SCAN", "program": "dft", "known_error": "In our tests on 74 crystals, 83 quadrupole couplings of various elements lay typically 10% from the measured ones, and within 25% four times in five, though small ones can be far off."}, "notes": ["The gradients are for atoms at rest. Vzz is the tensor's principal value of largest size. A coupling is the size of eQVzz/h, for the isotope's tabulated quadrupole moment Q (Stone, IAEA, INDC(NDS)-0833, 2021). A site's number counts its element's sites in the structure's order."], "caution": "Some of these results are doubtful; see the notes after them.", "structure": {"cell": {"a": 12.067, "b": 4.097, "c": 6.44, "beta": 119.42}, "sites": [["V", "2a", 0, 0, 0], ["V", "4i", 0.0964, 0, 0.4574], ["V", "4i", 0.1817, 0, 0.9186], ["V", "4i", 0.3592, 0, 0.8049], ["V", "4i", 0.4495, 0, 0.2742], ["Mn", "4i", 0.2739, 0, 0.3657]], "relaxed_in": "r²SCAN", "starting_structure": "a guess, made by putting other elements into another crystal's structure, and relaxing or resizing it with learned potentials"}, "values": {"sites": {"V1": {"Vzz_1e21_V_per_m2": -0.76, "asymmetry": 0.29, "Vzz_axis": "along c", "isotope": "51V", "quadrupole_coupling_size_MHz": 0.956, "highest_NQR_line_MHz": 0.203}, "V2": {"Vzz_1e21_V_per_m2": 0.38, "asymmetry": 0.52, "Vzz_axis": "at 64° to its shortest bond (to Mn)", "isotope": "51V", "quadrupole_coupling_size_MHz": 0.483, "highest_NQR_line_MHz": 0.101}, "V3": {"Vzz_1e21_V_per_m2": -0.59, "asymmetry": 0.22, "Vzz_axis": "at 90° to its shortest bond (to V)", "isotope": "51V", "quadrupole_coupling_size_MHz": 0.739, "highest_NQR_line_MHz": 0.158}, "V4": {"Vzz_1e21_V_per_m2": 1.2, "asymmetry": 0.01, "Vzz_axis": "at 83° to its shortest bond (to Mn)", "isotope": "51V", "quadrupole_coupling_size_MHz": 1.51, "highest_NQR_line_MHz": 0.323}, "V5": {"Vzz_1e21_V_per_m2": -0.57, "asymmetry": 0.24, "Vzz_axis": "at 12° to its shortest bond (to Mn)", "isotope": "51V", "quadrupole_coupling_size_MHz": 0.713, "highest_NQR_line_MHz": 0.152}, "Mn": {"Vzz_1e21_V_per_m2": -0.9, "asymmetry": 0.4, "isotope": "55Mn", "quadrupole_coupling_size_MHz": 7.2, "highest_NQR_line_MHz": 2.1}}}, "ground_state": {"method": "r²SCAN", "program": "dft", "energy_above_hull_meV_per_atom": 16, "magnetic_order": "none"}, "notes_on_the_results": {"notes": ["At V1, a coarser mesh of k-points changes the gradient by 6%.", "At V2, a coarser mesh of k-points changes the gradient by 14%.", "At V3, a coarser mesh of k-points changes the gradient by 6%.", "At V5, a coarser mesh of k-points changes the gradient by 7%.", "By Löwdin's projections, V1's d orbitals hold 4.08 electrons, and dxy + dx²−y² − (dxz + dyz)/2 − dz² is 0.00, with z along the axis of Vzz; V3's d orbitals hold 4.07 electrons, and dxy + dx²−y² − (dxz + dyz)/2 − dz² is +0.10, with z along the axis of Vzz; V4's d orbitals hold 4.00 electrons, and dxy + dx²−y² − (dxz + dyz)/2 − dz² is −0.01, with z along the axis of Vzz. These counts move charge from anions to cations, so they compare only between sites with like neighbours, and to about 0.03 electron. A positive imbalance makes Vzz more positive, but uneven p orbitals, which aren't counted, often outweigh it.", "At Mn, a coarser mesh of k-points may change the gradient by up to a quarter, or by 0.04 × 10²¹ V/m² where it is small."]}, "run_times": {"this_property": ["r²SCAN single point with electric field gradients, 2 runs (11 atoms): 16 s (648 k-points) and 36 s (1,536 k-points) on 16 vCPUs (AMD EPYC).", "r²SCAN single point (11 atoms, 648 k-points): 22 s on 16 vCPUs (AMD EPYC).", "Together these used 20 vCPU-minutes."]}}